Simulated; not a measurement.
{"formula": "Be2Sn2As3P", "space_group": "C2", "property": "Seebeck coefficient against doping and temperature", "of": {"carriers": "holes"}, "method": {"name": "Boltzmann equation at a constant relaxation time, on HSE06's bands with spin–orbit coupling, as our own script fitted them to its levels and r²SCAN's", "program": "The DFT code and BoltzTraP2 26.3.1", "known_error": "In our tests on 16 doped crystals with gaps under 1 eV in r²SCAN, it missed 66 measured coefficients by 20 μV/K in the median, and nine in ten by under 70."}, "notes": ["BoltzTraP2 interpolated the bands from 538 k-points that symmetry leaves distinct, and misses further points near the edges by about 2 meV.", "Each mass is that of one parabolic band with as many holes and the same conductivity or Seebeck coefficient.", "The values without an axis are for grains of all orientations side by side. In so low a symmetry the axes are the conductivity's principal ones, which are found anew at each doping and temperature.", "While one sign of carrier conducts, the coefficient depends on how the relaxation time changes with energy, and not on its length. The second set of values has scattering in proportion to the density of states, which in doped crystals missed measurements by more, nearly always falling short, and sometimes had the wrong sign.", "Doping only moves the Fermi level in the static crystal's bands, which is crude at 10²¹ per cm³. Phonon drag and polarons are left out, and whether the crystal can be so doped or so heated isn't calculated."], "caution": "Some of these results are doubtful; see the notes after them.", "values": {"net_doping_per_cm3": [1e+18, 1e+19, 1e+20, 1e+21], "seebeck_coefficient_microvolt_per_K": {"300 K": [364, 196, 95, 33], "600 K": [516, 326, 168, 65], "900 K": [598, 404, 225, 95]}, "seebeck_coefficient_with_scattering_by_density_of_states_microvolt_per_K": {"300 K": [263, 98, 41, 12], "600 K": [393, 207, 84, 27], "900 K": [477, 285, 128, 43]}, "seebeck_coefficient_by_axis_microvolt_per_K": {"best conducting": {"300 K": [363, 193, 91, 30], "600 K": [509, 319, 162, 60], "900 K": [590, 395, 216, 88]}, "second": {"300 K": [358, 193, 96, 32], "600 K": [515, 326, 169, 64], "900 K": [598, 404, 225, 93]}, "third": {"300 K": [383, 213, 100, 40], "600 K": [535, 343, 179, 77], "900 K": [618, 423, 242, 109]}}, "conductivity_over_relaxation_time_1e18_per_ohm_m_s": {"300 K": [0.087, 0.79, 6.8, 58], "600 K": [0.073, 0.72, 6.7, 58], "900 K": [0.067, 0.67, 6.5, 58]}, "conductivity_over_relaxation_time_by_axis_1e18_per_ohm_m_s": {"best conducting": {"300 K": [0.13, 1.2, 9.4, 71], "600 K": [0.1, 0.99, 9.0, 70], "900 K": [0.091, 0.9, 8.5, 69]}, "second": {"300 K": [0.093, 0.83, 7.1, 61], "600 K": [0.076, 0.74, 7.0, 60], "900 K": [0.07, 0.7, 6.7, 60]}, "third": {"300 K": [0.042, 0.41, 4.1, 43], "600 K": [0.041, 0.41, 4.1, 44], "900 K": [0.041, 0.41, 4.2, 44]}}, "undoped_seebeck_coefficient_microvolt_per_K": {"600 K": -18, "900 K": -1}, "undoped_seebeck_coefficient_with_scattering_by_density_of_states_microvolt_per_K": {"600 K": 402, "900 K": 225}, "undoped_seebeck_coefficient_by_axis_microvolt_per_K": {"best conducting": {"600 K": -75, "900 K": -52}, "second": {"600 K": -192, "900 K": -120}, "third": {"600 K": 575, "900 K": 402}}, "undoped_conductivity_over_relaxation_time_1e18_per_ohm_m_s": {"600 K": 2.2e-05, "900 K": 0.0027}, "undoped_conductivity_over_relaxation_time_by_axis_1e18_per_ohm_m_s": {"best conducting": {"600 K": 2.8e-05, "900 K": 0.0035}, "second": {"600 K": 2.6e-05, "900 K": 0.0033}, "third": {"600 K": 1e-05, "900 K": 0.0014}}, "undoped_carriers_of_each_sign_per_cm3": {"600 K": 150000000000000.0, "900 K": 2.1e+16}, "fermi_level_below_the_valence_band_top_eV": {"300 K": [-0.04, 0.03, 0.15, 0.45], "600 K": [-0.15, -0.03, 0.13, 0.44], "900 K": [-0.3, -0.12, 0.09, 0.42]}, "conductivity_mass_in_electron_masses": {"300 K": [0.32, 0.35, 0.41, 0.48], "600 K": [0.39, 0.39, 0.42, 0.48], "900 K": [0.42, 0.42, 0.44, 0.49]}, "seebeck_mass_in_electron_masses": {"300 K": [0.36, 0.43, 0.73, 1.1], "600 K": [0.6, 0.62, 0.78, 1.1], "900 K": [0.76, 0.77, 0.85, 1.1]}, "highest_power_factor_over_relaxation_time_1e10_W_per_m_K2_s": {"300 K": 6.5, "600 K": 25, "900 K": 52}, "doping_at_that_power_factor_per_cm3": {"300 K": 2e+20, "600 K": 1e+21, "900 K": 1e+21}, "seebeck_coefficient_at_that_power_factor_microvolt_per_K": {"300 K": 64, "600 K": 65, "900 K": 95}, "with_a_coefficient_of_at_least_100_microvolt_per_K": {"highest_power_factor_over_relaxation_time_1e10_W_per_m_K2_s": {"300 K": 6.0, "600 K": 23, "900 K": 51}, "doping_at_that_power_factor_per_cm3": {"300 K": 9e+19, "600 K": 4e+20, "900 K": 9e+20}, "seebeck_coefficient_at_that_power_factor_microvolt_per_K": {"300 K": 100, "600 K": 100, "900 K": 102}}, "gap_of_these_bands_eV": 1.26}, "structure": {"cell": {"a": 12.473, "b": 5.562, "c": 5.561, "beta": 116.28}, "sites": [["Be", "4c", 0.1214, 0, 0.3804], ["Sn", "4c", 0.1241, 0.4876, 0.87], ["As", "2a", 0, 0.7955, 0], ["As", "4c", 0.2499, 0.7439, 0.6952], ["P", "2b", 0, 0.1954, 0.5]], "relaxed_in": "r²SCAN", "starting_structure": "a calculated one from the Open Quantum Materials Database"}, "ground_state": {"method": "r²SCAN", "program": "dft", "energy_above_hull_meV_per_atom": 3, "magnetic_order": "none"}, "notes_on_the_results": {"notes": ["The bands are r²SCAN's, corrected by a fit to HSE06's own levels at 50 k-points. Near the edges the fit misses a point that is left out of it by about 3 meV, on average.", "The bands have a gap of 1.26 eV, against a gap of 0.91 eV in r²SCAN with spin–orbit coupling.", "Within 0.3 eV of their top, the valence bands have maxima at Γ (one valley) and at Γ (one valley, 0.11 eV lower).", "The undoped values hang on the gap, and the coefficient above all on the assumption that electrons and holes have the same relaxation time. At 600 and 900 K the two sets disagree even in its sign, so the bands alone don't settle it. At 600 and 900 K they hold only for a perfect crystal, since a real one's defects can outnumber so few carriers. At 600 K the coefficient can be tens of μV/K off, since the sums count no state over 18 kT from the Fermi level. At 300 K the gap is too wide for the sums to give them.", "The highest power factor is sought among the dopings of 10¹⁷ to 10²¹ per cm³ that give the coefficient the carriers' own sign, and leave the Fermi level within 0.5 eV of the gap. At 600 and 900 K it is still rising at one of those limits. At 300, 600 and 900 K its coefficient is under 100 μV/K in size, so the carriers' own conduction of heat would leave a poor thermoelectric.", "The remaining notes are on the crystal's structure and ground state.", "At its size, the gap in r²SCAN is typically 20 to 40% too narrow, by our tests, and can be under half the real one."]}, "run_times": {"this_property": ["r²SCAN+SOC single point with band energies, 7 runs (8 atoms, 135 k-points): from 15 s (bands at 12 k-points) to 47 s (bands at 121 k-points) on 16 vCPUs (AMD EPYC), summing to 3.8 min.", "Gaussian-process model of a hybrid's correction to the bands, 3 runs: 2 to 3 s each on 4 vCPUs (Intel Xeon), summing to 8 s.", "HSE06+SOC single point with band energies, 2 runs (8 atoms, 30 k-points, light settings): 2.4 min (bands at 17 k-points) and 3.6 min (bands at 21 k-points) on 16 vCPUs (AMD EPYC).", "BoltzTraP2, band interpolation and Boltzmann transport (8 atoms, 16 bands, 538 irreducible k-points): 9 s on 4 vCPUs (Intel Xeon).", "BoltzTraP2, band interpolation and search for valleys (8 atoms, 16 bands, 538 irreducible k-points): 6 s on 4 vCPUs (Intel Xeon).", "Together these used 2.6 vCPU-hours."]}}